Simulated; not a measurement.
{"step": "Ni(CH2CHCH2)(Cp)* + H* → Ni(Cp)* + CH3CHCH2*", "abbreviations": {"Cp": "cyclopentadienyl, C5H5"}, "face": "NiSi(010)", "about": "Part of a network of reactions for the thermal atomic layer deposition of NiSi on itself. The slab was cut from the crystal at rev-vdW-DF2's lattice (a = 5.156, b = 3.364, c = 5.600 Å), and is 6.7 Å thick, with its lowest 40% of atoms held and Ni and Si outermost. In rev-vdW-DF2 its surface energy is 16% above that of the lowest face that was tried, (111), at chemical potentials midway between those of the film's equilibria with its two neighbouring solids. In rev-vdW-DF2's tests of this slab with Cl, CO and an adatom, a finer k-mesh than the energies' moved an energy of adsorption by up to 0.01 eV (0.9%), a wider cell (where the site was the same) by 0.05 eV (3.9%), and more held layers by 0.03 eV (2.3%), where the percentages are of those energies' mean size. Large adsorbates in the wide cell also shift the top atoms sideways, by up to 0.5 Å, which those tests don't cover. ", "method": "Plane-wave PAW DFT in our DFT code. rev-vdW-DF2 made the structures and vibrations, from starts that learned potentials proposed, and r²SCAN+rVV10, optB88-vdW and RPBE are single points on those structures. optB88-vdW is close kin to rev-vdW-DF2, so their agreement shows little, and RPBE has no dispersion, so it binds large fragments too weakly. A star marks what is adsorbed. Each fragment is alone in its cell on a clean face, where a film that grows is crowded and rough. Energies are electronic, with no zero-point energy unless they say so. The slab is Ni40Si40, with its lowest 32 atoms held, in a cell of 1.16 nm² by 25 Å, with a dipole correction. Its k-mesh is 2×2 shifted for structures and 3×3 shifted for energies, which are extrapolated from a Gaussian smearing of 0.2 eV. Each energy had a search for lower electronic states. rev-vdW-DF2's also tested for a magnet, and the other methods have spin only where it found one. Wavenumbers are with the slab held still, so by the reduced mass the stretch of a bond to one of its atoms is too low, by up to about half where that atom is much the lighter. Reactants and products are each at their lowest found, and apart, from runs that aren't among those timed here. For a metal complex that any cycle doses, a whole silane, H2, O2, O3 and N2O, that is only among the forms in which it lands from the gas. Atoms count as bonded within 1.22 times the sum of their covalent radii plus 0.1 Å, and hollows of different stacking aren't told apart.", "search": "The learned potential PET-MAD began 64 scans, and refined the lowest. Another learned potential climbed from 32 copies of the lowest tops. A second search began from a low pose of Ni(CH2CHCH2)(Cp)* that DFT had relaxed. DFT tried 4 of the lowest paths, and a lower one may exist. Moves between sites and conformers are taken to be faster than the step. One calculator jumped between all these structures, which is the likely cause of any warning on its trajectory's energy.", "known_errors": ["Against 15 barriers of small molecules on Ru, Rh, Ir and NiAl, derived from measurements (three are those of functionals that match molecular beams, one of them RPBE), the mean absolute error was 0.41 eV (46% of the mean size) in rev-vdW-DF2, 0.50 (55%) in r²SCAN+rVV10, 0.35 (39%) in optB88-vdW and 0.16 (18%) in RPBE. On average rev-vdW-DF2 put the 7 from the gas 0.56 eV (77%) too low, the 5 splittings on the surface 0.29 eV (31%) too low and the 3 recombinations 0.28 eV (22%) too high. In rev-vdW-DF2, 29 differences between them of over 0.2 eV (0.87 on average) were 58% off, and 86% had the right sign. So rev-vdW-DF2 missed our pass mark (0.2 eV and 25%, with differences under 50% off and 85% right in sign). RPBE met it. Trends between faces are barely tested. No measured case had a halogen, a precursor or a large ligand, or was on Mo or a silicide.", "In all 26 whole reactions that were checked against tabulated enthalpies (of metal halides, carbonyls and RuO₄), all four methods put the way from the gaseous precursor to the film too far uphill, by a mean 1.6 to 1.9 eV a molecule (47% to 57% of the mean size). Their spread doesn't show this error, and how it's shared among the steps is unknown.", "A random 162 steps were searched again on PET-MAD alone, about three times as hard and from another seed. In rev-vdW-DF2 its top was over 0.1 eV lower (about 14% of a typical barrier) in 24, and that much higher in 11. Only 10 of the lower ones were converged saddles that lead to the products, and those were at most 0.5 eV lower.", "As a test of the program alone, VASP made r²SCAN+rVV10 single points on the same structures for 1099 steps of smaller fragments without spin. Its barriers differed from our DFT code's by a mean 0.004 eV (0.6% of their mean size), and by at most 0.03."], "outcome": "On the lowest proposed path DFT couldn't converge this step's saddle, so the barrier is only an estimate, which may be too high or too low. The top is no stationary point: DFT relaxed it with its reacting coordinates held where PET-MAD's path was highest, and with springs on any other bond within the adsorbate that was about to part. ", "reaction_energy_eV": {"rev-vdW-DF2": -1.77, "r²SCAN+rVV10": -1.83, "optB88-vdW": -1.75, "RPBE": -2.13, "range": "0.38 eV, 20% of their mean size (0.08 eV without RPBE)", "signs": "agree"}, "in_rev-vdW-DF2": {"apart": {"Ni(CH2CHCH2)(Cp)*": "Ni to 1 Ni and 2 Si; C to 1 Si (×2); C to 1 Ni (×3)", "H*": "H to 1 Si", "Ni(Cp)*": "Ni to 3 Ni and 3 Si; C to 1 Ni (×2); C to 1 Si", "CH3CHCH2*": "C to 1 Si (×2)"}, "at_the_top": {"bonds_to_the_slab_Å": {"Ni1–Si(s)": [2.25, 2.27], "Ni1–Ni(s)": [2.49], "C2–Si(s)": [1.93], "C5–Ni(s)": [2.23], "C7–Ni(s)": [2.13], "H20–Ni(s)": [1.61], "H20–Si(s)": [1.71]}, "own_bonds_Å": {"C2–C5": 1.52, "C5–C7": 1.38, "Ni1–C10": 2.15, "Ni1–C12": 2.17, "C10–C12": 1.43, "Ni1–C14": 2.14, "C12–C14": 1.42, "Ni1–C16": 2.11, "C14–C16": 1.44, "Ni1–C18": 2.13, "C10–C18": 1.43, "C16–C18": 1.42}, "bader_charge_e": -1.02, "bader_charges_e": {"Ni1": 0.0, "C2": -0.59, "C5": -0.1, "C7": -0.13, "C10": -0.1, "C12": -0.09, "C14": -0.11, "C16": -0.11, "C18": -0.1}, "work_function_eV": {"clean": 5.01, "with_it": 4.2}, "d_band_centre_of_the_bonded_atoms_when_clean_eV": -1.77, "largest_move_of_a_slab_atom_Å": 0.37, "wavenumbers_cm-1": "120i 62 67 79 125 137 142 150 180 249 268 293 342 350 412 463 569 571 580 676 722 778 791 804 815 817 861 870 873 880 909 925 988 998 1006 1038 1040 1081 1108 1126 1241 1248 1256 1328 1330 1378 1399 1412 1482 1510 2806 2955 3033 3037 3126 3131 3131 3139 3145 3153", "structure_Å": "Ni1 0.00 0.00 1.52; C2 -1.71 -4.46 1.88; H3 -1.77 -5.45 2.36; H4 -0.80 -3.99 2.31; C5 -2.92 -3.57 2.16; H6 -3.85 -4.07 2.42; C7 -2.84 -2.19 2.24; H8 -3.68 -1.62 2.64; H9 -1.88 -1.68 2.17; C10 1.37 -0.23 3.15; H11 2.30 -0.79 3.10; C12 1.22 1.17 2.88; H13 2.02 1.85 2.59; C14 -0.15 1.49 3.03; H15 -0.60 2.48 2.89; C16 -0.86 0.30 3.42; H17 -1.92 0.24 3.64; C18 0.09 -0.76 3.50; H19 -0.12 -1.79 3.79; H20 -2.64 -5.27 0.94; Si(s) 0.42 -1.68 0.08; Si(s) -1.59 0.78 0.11; Ni(s) 1.91 0.03 -0.08; Si(s) -1.67 -4.27 -0.04; Ni(s) -3.31 -2.58 0.19; Ni(s) -3.78 -5.22 -0.20"}}, "run_times": ["a search for a fragment's poses with the learned potential PET-MAD (99 atoms): 1,119 s on 16 vCPUs (AMD EPYC).", "a search for a step's saddles with the learned potential PET-MAD, 2 runs (100 atoms): 3,690 to 4,943 s each on 16 vCPUs (AMD EPYC, Intel Xeon).", "rev-vdW-DF2 search for a saddle and its ends in our DFT code, with the learned potential PET-MAD choosing the steps, 2 runs (100 atoms): 4,623 to 4,820 s each on 16 vCPUs (AMD EPYC).", "rev-vdW-DF2 relaxation of a slab in our DFT code (80 atoms): 40 s on 16 vCPUs (Intel Xeon).", "rev-vdW-DF2 single point on a slab in our DFT code, with a search for lower electronic states, 3 runs (80 to 100 atoms): 38 to 545 s each on 16 vCPUs (AMD EPYC, Intel Xeon).", "r²SCAN+rVV10 single point on a slab in our DFT code, with a search for lower electronic states, 2 runs (80 to 100 atoms): 221 to 477 s each on 16 vCPUs (Intel Xeon).", "optB88-vdW single point on a slab in our DFT code, with a search for lower electronic states, 2 runs (80 to 100 atoms): 35 to 92 s each on 16 vCPUs (AMD EPYC, Intel Xeon).", "RPBE single point on a slab in our DFT code, with a search for lower electronic states, 2 runs (80 to 100 atoms): 28 to 88 s each on 16 vCPUs (AMD EPYC, Intel Xeon).", "searches for saddles and their ends with a learned potential, and not DFT (100 atoms): 31 s on one shared H100.", "rev-vdW-DF2 force constants of an adsorbate by finite differences in our DFT code, 4 runs (100 atoms): 495 to 1,512 s each on 16 vCPUs (AMD EPYC, Intel Xeon)."]}